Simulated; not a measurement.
{"material": "Pm-3m ScRh₃(100) on Im-3m Nb(110)", "family": "joints between two conductors", "design": {"substrate": "Nb", "film": "ScRh3", "fit": 1}, "method": "One abrupt interface between two stoichiometric slabs in vacuum, at 0 K, with the film strained to the substrate. Indices are on the axes of each space group's standard setting. Each crystal was relaxed beforehand in r²SCAN+rVV10 in VASP. The learned potential PET-MAD ranked its faces and endings, and with D3 chose the arrangement, and but for magnetic metals and some other magnets set the film's thinning and inner displacements and each slab's far face, which DFT holds as they are. r²SCAN+rVV10 in our DFT code (PAW, 480 eV, dipole correction) relaxed up to 6 Å on each side of the interface, and the same atoms of each slab alone, for up to three pairs of endings. The values are those of the pair with the highest work of separation less the cost of its two cuts, which is the potential's less what the bare slabs gain in DFT.", "check_against_measurements": {"summary": "The works were compared with published values for 30 pairs. The 6 pairs of solid elements, whose values rest on estimated surface energies, were 0.27 J/m² off (root mean square), but the 24 of a metal on a carbide, nitride or boride, mostly measured as liquid drops and then raised by 28% (the median by which the solid metals' calculated surface energies exceed their liquids' measured surface tensions), were 1.3 J/m² too high on average, and their differences hardly beat predicting none (1.15 against 1.26 J/m²). The work functions of 41 faces, nearly all of elements, were 0.31 eV off, and 0.11 eV too low on average. Works between other compounds, and the distance, are unchecked. About a fifth of the library was added after this comparison: most of its magnets, ordered alloys and semimetals, every crystal of over 24 atoms, and those with Pr, Nd or a noble gas.", "properties": {"work of separation": {"bar": "missed, with an error in a change of 1.18 J/m², against a bar of 0.45 and 1.44 for predicting no change", "least_change_taken_as_resolved": "1.45 J/m²"}, "contact potential": {"bar": "missed, with an error in a change of 0.41 eV, against a bar of 0.30 and 0.82 for predicting no change", "least_change_taken_as_resolved": "0.45 eV"}}}, "warnings": ["Nothing tests how far the two crystals would react in time, or whether this interface could be grown. Other faces, endings or oxygen contents can give very different values."], "substrate": {"formula": "Nb", "space_group": "Im-3m", "lattice_lengths_A": [3.294, 3.294, 3.294], "face": "(110)", "cells_in_the_ending": 1, "outer_planes_before_relaxing": "Nb, Nb at 2.3 Å", "bare_work_function_eV": 4.7}, "film": {"formula": "ScRh3", "space_group": "Pm-3m", "lattice_lengths_A": [3.891, 3.891, 3.891], "face": "(100)", "cells_in_the_ending": 1, "outer_planes_before_relaxing": "Rh₂, ScRh at 1.9 Å", "on_the_relaxed_bare_face": "each element's outermost atom lies at a depth of 0.0 Å for Rh and 1.8 Å for Sc", "note": "The lattice lengths are the unstrained crystal's, and the bare levels the strained film's.", "bare_work_function_eV": 4.96}, "fit": "3 cells of ScRh₃(100) on 6 of Nb(110), with [011] along [1-1-1], in 46.0 Å² and 66 atoms; the film is strained by +3.7% and −2.2% in the plane and −0.7% along its normal", "values": {"work_of_separation_J_per_m2": 5.82, "shortest_distance_across_A": 2.51, "contact_potential_eV": 0.26}, "standard_errors": {}, "definitions": {"work_of_separation_J_per_m2": "The energy to part the interface into two relaxed slabs, with the film still strained.", "shortest_distance_across_A": "The shortest distance between an atom of the substrate and one of the film.", "contact_potential_eV": "The film's work function less the substrate's, on the bare faces that join."}, "search": ["the learned potential PET-MAD, with D3's dispersion, relaxed 32 placings of 2 pairs of endings, and has a work of separation of 6.14 J/m² for this one", "ScRh₃ ends, before relaxing and in one cell of its face, in Rh₂, ScRh at 1.9 Å"], "other_endings": [], "bonding": "shortest distance across 2.51 Å (Rh–Nb, the film's atom first); contacts within 1.17 times their covalent radii and 0.7 Å of both atoms' shortest: Rh–Nb 43.4 per nm² at 2.51–2.98 Å", "structure": {"cell_A": [[5.706, 0.0, 0.0], [-2.853, 8.069, 0.0], [0.0, 0.0, 34.56]], "symbols": "Nb Nb Nb Nb Nb Nb Nb Nb Nb Nb Nb Nb Nb Nb Nb Nb Nb Nb Nb Nb Nb Nb Nb Nb Nb Nb Nb Nb Nb Nb Sc Rh Rh Rh Sc Rh Rh Rh Sc Rh Rh Rh Sc Rh Rh Rh Sc Rh Rh Rh Sc Rh Rh Rh Sc Rh Rh Rh Sc Rh Rh Rh Sc Rh Rh Rh", "substrate_atoms": 30, "positions_from_the_learned_potential_A": [[2.85, 8.07, 6.83], [0.95, 1.34, 9.06], [0.0, 0.0, 11.41], [0.97, 1.32, 13.72], [0.15, 0.03, 16.09], [4.75, 2.69, 6.83], [-0.0, 4.03, 9.06], [4.75, 2.69, 11.41], [-0.0, 4.07, 13.72], [-0.94, 2.68, 15.94], [3.8, 5.38, 6.83], [-0.95, 6.72, 9.06], [-1.9, 5.38, 11.41], [-0.94, 6.73, 13.78], [3.67, 5.38, 16.18], [-0.0, 8.07, 6.83], [3.8, 1.34, 9.06], [2.85, 0.0, 11.41], [3.82, 1.32, 13.72], [3.01, 0.02, 16.18], [1.9, 2.69, 6.83], [2.85, 4.03, 9.06], [1.9, 2.69, 11.41], [2.86, 4.07, 13.72], [1.92, 2.71, 15.93], [0.95, 5.38, 6.83], [1.9, 6.72, 9.06], [0.95, 5.38, 11.41], [1.91, 6.73, 13.77], [0.83, 5.37, 16.09], [0.48, 2.7, 27.73], [3.34, 2.7, 27.69], [1.91, 1.35, 25.83], [1.91, 4.04, 25.83], [0.48, 2.7, 23.9], [3.33, 2.7, 23.92], [1.89, 1.35, 21.98], [1.92, 4.05, 21.99], [0.48, 2.7, 20.12], [3.34, 2.7, 20.09], [1.67, 1.36, 18.08], [2.2, 4.02, 18.08], [3.34, 0.01, 27.73], [0.49, 0.01, 27.69], [1.91, 6.73, 25.83], [4.76, 1.35, 25.83], [3.33, 0.01, 23.9], [0.48, 0.01, 23.92], [1.91, 6.73, 21.99], [4.75, 1.35, 21.99], [3.28, 0.01, 20.1], [0.41, 0.01, 20.02], [1.91, 6.74, 18.06], [4.47, 1.38, 18.08], [3.34, 5.39, 27.73], [0.49, 5.39, 27.69], [-0.95, 4.04, 25.83], [-0.94, 6.73, 25.83], [3.33, 5.39, 23.9], [0.48, 5.39, 23.92], [-0.92, 4.04, 21.99], [-0.94, 6.73, 21.97], [3.39, 5.39, 20.1], [0.56, 5.39, 20.02], [-0.71, 4.04, 18.08], [-0.94, 6.74, 18.12]], "relaxed_positions_A": [[2.85, 8.07, 6.83], [0.95, 1.34, 9.06], [0.0, 0.0, 11.41], [0.98, 1.33, 13.7], [0.15, 0.02, 16.08], [4.75, 2.69, 6.83], [-0.0, 4.03, 9.06], [4.75, 2.69, 11.41], [-0.02, 4.05, 13.7], [-0.95, 2.68, 15.95], [3.8, 5.38, 6.83], [-0.95, 6.72, 9.06], [-1.9, 5.38, 11.41], [-0.95, 6.73, 13.75], [3.67, 5.38, 16.11], [-0.0, 8.07, 6.83], [3.8, 1.34, 9.06], [2.85, 0.0, 11.41], [3.82, 1.33, 13.69], [3.0, 0.01, 16.11], [1.9, 2.69, 6.83], [2.85, 4.03, 9.06], [1.9, 2.69, 11.41], [2.84, 4.05, 13.69], [1.91, 2.71, 15.95], [0.95, 5.38, 6.83], [1.9, 6.72, 9.06], [0.95, 5.38, 11.41], [1.9, 6.73, 13.74], [0.81, 5.37, 16.08], [0.49, 2.7, 27.72], [3.34, 2.7, 27.68], [1.91, 1.35, 25.83], [1.91, 4.04, 25.83], [0.48, 2.7, 23.9], [3.33, 2.7, 23.91], [1.89, 1.35, 21.99], [1.91, 4.05, 21.99], [0.48, 2.7, 20.12], [3.33, 2.7, 20.1], [1.71, 1.35, 18.1], [2.2, 4.02, 18.08], [3.34, 0.01, 27.72], [0.49, 0.01, 27.68], [1.91, 6.73, 25.83], [4.76, 1.35, 25.83], [3.33, 0.01, 23.9], [0.48, 0.01, 23.91], [1.91, 6.73, 21.99], [4.76, 1.34, 21.99], [3.27, -0.01, 20.1], [0.41, 0.0, 20.01], [1.91, 6.73, 18.05], [4.46, 1.38, 18.08], [3.34, 5.39, 27.72], [0.49, 5.39, 27.68], [-0.94, 4.04, 25.83], [-0.94, 6.73, 25.83], [3.33, 5.39, 23.9], [0.48, 5.39, 23.91], [-0.93, 4.04, 21.99], [-0.94, 6.73, 21.98], [3.4, 5.4, 20.1], [0.56, 5.39, 20.01], [-0.75, 4.04, 18.1], [-0.95, 6.73, 18.07]], "largest_force_eV_per_A": 0.043}, "run_times": ["structure search with the learned potential PET-MAD and D3 (66 atoms): 116 s on 16 vCPUs (Intel Xeon).", "r²SCAN+rVV10 relaxation of a slab in our DFT code, 3 runs (30 to 66 atoms): 25 to 114 s each on 16 vCPUs (AMD EPYC, Intel Xeon).", "r²SCAN+rVV10 single point of a slab in our DFT code, 3 runs (30 to 66 atoms): 9 to 142 s each on 16 vCPUs (AMD EPYC, Intel Xeon)."]}